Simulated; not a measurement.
{"formula": "Cs2NaCeF6", "space_group": "Fm-3m", "property": "effective masses", "method": {"name": "r²SCAN+U without spin–orbit coupling or phonons, as the bare bands' conductivity masses, averaged over each edge's carriers at 300 K", "program": "The DFT code and BoltzTraP2 26.3.1"}, "notes": ["The distance to the next band is the least at one k-point, among the states within 0.1 eV of the edge.", "A density-of-states mass is that of one band with both spins which would hold as many carriers.", "The moments are held in their order, which a real crystal may have lost at 300 K. Another order, even of nearly the same energy, can halve or double a heavy mass.", "Values are capped at 50 mₑ. A heavier mass is only rough, and the interpolation's noise can make it far too light.", "These masses can depend strongly on the U, and with the same U two codes differed by a quarter in one of our tests. Real carriers in such a crystal may hop as small polarons, which are left out.", "The remaining notes are on the crystal's structure and ground state.", "In our tests on UO₂, CeO₂ and CeF₃, the gap in r²SCAN+U was about 1 to 3 eV too narrow (against the measured gaps in Chen and Kaltsoyannis, J. Phys. Chem. C 126, 11426, 2022; Lukens et al., Chemical Science, 2023; and Itoh et al., Journal of Luminescence, 2009).", "r²SCAN+U can choose the wrong magnetic order, or give one to a crystal that really has none."], "caution": "Some of these results are doubtful; see the notes after them.", "values": {"electron_mass_mₑ": "over 50", "electron_density_of_states_mass_mₑ": 39, "effective_density_of_conduction_states_at_300_K_per_cm3": 6e+21, "conduction_bottom_at": "L", "distance_to_the_next_conduction_band_of_its_spin_eV": 0.0, "distance_to_the_conduction_bottom_of_the_other_spin_eV": 0.7, "hole_mass_mₑ": "over 50", "hole_density_of_states_mass_mₑ": 33, "effective_density_of_valence_states_at_300_K_per_cm3": 4.8e+21, "valence_top_at": "W", "distance_to_the_next_valence_band_of_its_spin_eV": "over 3", "distance_to_the_valence_top_of_the_other_spin_eV": "over 3"}, "structure": {"cell": {"a": 9.205}, "sites": [["Cs", "8c", 0.25, 0.25, 0.25], ["Na", "4a", 0, 0, 0], ["Ce", "4b", 0.5, 0.5, 0.5], ["F", "24e", 0.2507, 0, 0]], "relaxed_in": "r²SCAN+U (U = 1 eV on Ce)", "starting_structure": "a calculated one from the Materials Project"}, "ground_state": {"method": "r²SCAN+U", "program": "dft", "energy_above_hull_meV_per_atom": 3, "magnetic_order": "ferromagnetic", "kind_of_order_is_decided_in_this_method": false}, "notes_on_the_results": {"notes": ["Electrons, whose edge lies at L: 330 mₑ in all directions. Their density-of-states mass, that of one band with both spins which would hold as many carriers as all their valleys do, is 38.7 mₑ. At the edge's own wavevector, the next band of its spin lies 0.04 eV higher. Among the states within 0.1 eV of the edge, that vertical distance falls to zero. The other spin's edge lies about 0.70 eV higher.", "The valence band comes within 0.02 eV of its top at L too.", "Holes, whose edge lies at W: 8400 mₑ in all directions. Their band comes within 0.02 eV of that edge at L, where the gap counts as direct. Their density-of-states mass, that of one band with both spins which would hold as many carriers as all their valleys do, is 33.0 mₑ. At the edge's own wavevector, the next band of its spin lies 4.71 eV lower. Among the states within 0.1 eV of the edge, that vertical distance falls to about 4.70 eV. The other spin's edge lies about 4.66 eV lower.", "HSE06 puts the conduction bottom at Γ, so the electrons' masses may differ from these.", "HSE06 puts the valence top at Γ, so the holes' masses may differ from these.", "The gap of these bands, 2.38 eV, is well under HSE06's, 4.49, so their edges may be other states than the real ones, or have other shapes.", "The conduction band may be cerium's 4f, which r²SCAN misplaces.", "A check of the slopes at some points suggests that the interpolation makes the electrons about 10% too heavy.", "The remaining notes are on the crystal's structure and ground state.", "The magnetic order is undecided, since the lowest states are too close to rank with confidence."], "on_the_method": {"known_error": "We have no test on magnets or on bands as narrow as its electrons' and holes', whose masses depend strongly on the functional and the U, and whose real carriers often hop as small polarons."}}, "run_times": {"this_property": ["r²SCAN+U single point with band energies, 2 runs (10 atoms, 6×6×6 k-mesh, spin-polarised): 23 s (bands at 20 k-points) and 29 s (bands at 40 k-points) on 4 vCPUs (Intel Xeon).", "r²SCAN+U single point with band energies, 2 runs (10 atoms, 6×6×6 k-mesh, bands at 320 k-points, spin-polarised): 26 to 30 s each on 16 vCPUs.", "BoltzTraP2, band interpolation and Boltzmann transport (10 atoms, 4 bands, 20 irreducible k-points): 6 s on 4 vCPUs (AMD EPYC).", "Together these used 19 vCPU-minutes."]}}